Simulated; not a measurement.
{"formula": "UIBr2", "space_group": "Cmcm", "property": "refractive index and optical absorption", "method": {"name": "r²SCAN+rVV10 by independent particles, moved to HSE06's gap, without excitons, local fields, phonons or spin–orbit coupling", "program": "dft", "known_error": "We have no test on magnets, and in our tests on 54 other crystals with direct gaps over 1.2 eV, it missed the refractive index measured below the gap by 3% on average."}, "notes": ["Spin–orbit coupling, which is left out, splits a partly filled f shell, and may change the gap and this spectrum markedly.", "The onsets share the error of HSE06's gap. We have no test on such magnets, and in our tests on four magnetic dioxides of actinides HSE06 missed the measured gap by 0.3 eV on average.", "Coordinates of k are in the reciprocal axes of the conventional cell.", "The remaining notes are on the crystal's structure and ground state.", "A partly filled 5f shell has several states in r²SCAN, and a calculation can end in one that is up to 0.1 eV per atom above the lowest, with another gap and another ranking of the magnetic orders.", "The ground state's moments on uranium are the spins alone, without the orbital moments that spin–orbit coupling brings. The real moments on uranium, and their order, may be quite different, or they may vanish.", "r²SCAN puts the filled 5f levels of uranium too high and the empty ones too low, so the real gap may be much wider than r²SCAN's, as it was by 1.5 to 2 eV in our tests of three dioxides.", "r²SCAN+rVV10 can choose the wrong magnetic order, or give one to a crystal that really has none."], "caution": "The crystal's structure or ground state is in some doubt; see the notes after the results.", "values": {"refractive_index_at_long_wavelengths": 2.23, "electronic_permittivity": 4.99, "refractive_index_at_589_nm": 2.45, "refractive_index_at_589_nm_by_polarisation": {"along a": 2.83, "along b": 2.24, "along c": 2.29}, "birefringence_at_long_wavelengths": 0.258, "birefringence_at_589_nm": 0.581, "abbe_number": null, "onset_of_direct_absorption_at_1_per_μm_eV": 1.72, "onset_above_band_gap_eV": 0.06, "onset_of_direct_absorption_at_10_per_μm_eV": 2.21, "direct_absorption_at_589_nm_per_μm": 6.0, "efficiency_of_an_ideal_solar_cell_0.5_μm_thick_by_direct_absorption_percent": 27.1}, "structure": {"cell": {"a": 4.258, "b": 13.174, "c": 9.227}, "sites": [["U", "4c", 0, 0.2431, 0.25], ["I", "4c", 0, 0.5661, 0.25], ["Br", "8f", 0, 0.1527, 0.5659]], "relaxed_in": "r²SCAN+rVV10", "starting_structure": "a calculated one from the Alexandria database"}, "ground_state": {"method": "r²SCAN+rVV10", "program": "dft", "energy_above_hull_meV_per_atom": 9, "magnetic_order": "ferromagnetic", "kind_of_order_is_decided_in_this_method": false}, "notes_on_the_results": {"notes": ["Every transition is moved up by 1.02 eV, which makes the least direct gap 1.66 eV, as in HSE06. That is also its band gap.", "The transition across r²SCAN+rVV10's least direct gap, at the zone-boundary point k = (0, 1, 0), is forbidden or nearly so: its Kane energy 2|p|²/m is under 0.01 eV. The first transition at that point whose mean Kane energy is 1 eV or more lies 2.95 eV higher.", "Some polarisation reaches 1 per μm at 1.69 eV, and at 2.39 eV all of them do, a spread of 0.70 eV. By axis, it is first reached at 1.69 eV along a, 2.39 eV along b and 2.18 eV along c.", "Up to 9 eV, the mean ε₂, smoothed by 0.1 eV, has peaks of 1.7 at 2.2 eV and 7.1 at 8.1 eV.", "Light of 589 nm lies above the direct gap, so the index there is the real part of a complex one, which we haven't tested and which can change fast with the wavelength. The mean index doesn't rise from 656 nm to 486, where it is 2.44 and 2.17, so it has no Abbe number.", "The mean indices, the absorption, its onsets and the efficiency are from n and k averaged over the three principal polarisations, whose permittivities are the eigenvalues of the complex tensor. The electronic permittivity is the mean of those eigenvalues in the static limit, and so needn't be the mean index squared. At 589 nm the three polarisations have indices of 2.24, 2.29 and 2.83, and coefficients 4πk/λ of 0.19, 0.59 and 17 per μm. Where the polarisations differ much, a real film or powder can be far from their mean, depending on its grains' size and orientation.", "Sunlight (AM1.5G) offers 23.7 mA/cm² above the band gap of 1.66 eV, of which a film 500 nm thick on a mirror, with no reflection at its front, absorbs 21.6. With only the radiative loss of a perfect absorber with that gap, a film's efficiency would be 27.1%. That is as uncertain as the absorption near the edge.", "The shift exceeds the gap that it corrects, so the strength of the absorption near the edge is uncertain. Where that absorption is strong, the index is uncertain too, even at long wavelengths. In a magnet one shift for all transitions is crude, and those within an ion's own shell, which colour many such crystals, are missing. Local fields would lower the index and the absorption most for light polarised perpendicular to its layers. In our tests on four layered semiconductors, that index less the one within the layers was 0.2 to 0.6 too high, so a large birefringence may be half the real one, and a small one many times too small or of the wrong sign. With uranium, spin–orbit coupling could lower the edge by anything from almost nothing to about 1.2 eV, and no value from this spectrum is corrected for that. If p, d or f levels of uranium and I form a band edge, spin–orbit coupling mixes them, which can brighten a weak or forbidden transition, though not one that parity forbids, and can shrink the spread between polarisations. r²SCAN+rVV10 misplaces the f levels of uranium, so the transitions from or to them are unreliable.", "The remaining notes are on the crystal's structure and ground state.", "The magnetic order is undecided, since the lowest states are too close to rank with confidence."]}, "run_times": {"this_property": ["HSE06 single point with band energies, 2 runs (8 atoms, 45 k-points, bands at 6 k-points, spin-polarised): 3.7 to 3.8 min each on 16 vCPUs (Intel Xeon).", "PBEsol+U single point, 2 runs (8 atoms, 12 k-points, spin-polarised): 17 to 29 s each on 4 vCPUs (Intel Xeon).", "PBEsol+U search for the lowest filling of the orbitals (8 atoms, 12 k-points, spin-polarised, light settings): 19 s on 4 vCPUs (Intel Xeon).", "r²SCAN+rVV10 single point with independent-particle optics, 2 runs (8 atoms, 192 k-points, spin-polarised): 58 s (1 k-point for the optics, 38 empty bands) and 5.4 min (70 empty bands, k·p interpolation between the k-points) on 16 vCPUs (Intel Xeon).", "Together these used 3.8 vCPU-hours."]}}